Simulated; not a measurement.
{"formula": "ScMgIr", "space_group": "P-62m", "property": "optical response and colour of a metal", "method": {"name": "r²SCAN", "program": "dft", "known_error": "In our tests on 21 metals, its reflectance near 633 nm missed the measured one by 4 percentage points in the median, but by 19 to 28 in copper, TiN and AuAl₂, and in an earlier test by 38 in VN."}, "notes": ["The spectrum is that of independent particles, without local fields or spin–orbit coupling. The free electrons' damping isn't calculated, but taken as 0.1 eV. The transitions between bands are smeared by 0.1 eV, and their lifetimes, which would smooth peaks and dips, are left out.", "A reflectance is a flat surface's at normal incidence, and the colour is that of its mirror reflection in daylight. They and ε are means over polarisations. The film is free-standing and has that mean ε, and the sunlight is AM1.5G. The sphere is far smaller than the wavelength, and a value for a range is a mean over photon energy.", "The lowest plasmon is taken as the first energy at which ε₁ rises through zero with an ε₂ under 2, or under 5 if that zero is sharp. The strongest peak of energy loss can lie far higher. Over 8 eV ε₁ often grazes zero, so the plasmon can be many eV wide, and another zero could have counted. Its energy hasn't been tested against measurement."], "values": {"unscreened_plasma_energy_of_free_electrons_eV": 3.43, "least_unscreened_plasma_energy_over_polarisations_eV": 3.36, "polarisation_of_plasmon_and_onset": "none, as they are those of the mean ε", "lowest_plasmon_eV": 10.26, "interband_onset_eV": null, "reflectance_percent": {"450 nm": 54, "550 nm": 54, "633 nm": 58, "650 nm": 57}, "permittivity_at_633_nm": {"ε1": -2.7, "ε2": 23}, "interband_ε2": {"0.5 eV": 34, "0.75 eV": 46, "1 eV": 40, "1.25 eV": 49, "1.5 eV": 32, "2 eV": 22, "3 eV": 16, "5 eV": 6.7}, "plasmonic_quality_−ε1/ε2_at_633_nm": 0.12, "colour_CIELAB": {"L*": 79, "a*": 1, "b*": 0, "C*": 1}, "sunlight_absorbed_by_an_opaque_piece_percent": 40, "daylight_through_a_10_nm_film_percent": 22, "width_of_hyperbolic_range_eV": 0.0, "absorption_of_a_small_sphere_in_water_um2_per_um3": {"400 to 700 nm": 14, "700 to 1350 nm": 4.1}, "mean_interband_ε2_from_800_to_2500_nm": 42}, "structure": {"cell": {"a": 7.011, "c": 3.853}, "sites": [["Sc", "3f", 0.4063, 0, 0], ["Mg", "3g", 0.7488, 0, 0.5], ["Ir", "1a", 0, 0, 0], ["Ir", "2d", "1/3", "2/3", 0.5]], "relaxed_in": "r²SCAN", "starting_structure": "a calculated one from the Alexandria database"}, "ground_state": {"method": "r²SCAN", "program": "dft", "energy_above_hull_meV_per_atom": 94, "magnetic_order": "none"}, "notes_on_the_results": {"notes": ["The free electrons' plasma energy is 3.43 eV (3.4 across c and 3.6 along c). The mean ε₁ first rises through zero at 0.51 eV, but with an ε₂ of 42 that is too damped to count as a plasmon. The lowest zero that is sharp, or has little loss, is the plasmon at 10.26 eV.", "Up to 8 eV, the mean ε₂ of the transitions between bands has a local peak of 49 at 1.2 eV. It is already over 1 at 0.3 eV, the lowest energy that is looked at, so no onset is given. A clear window, in which it stays under 1 just above the plasmon, is looked for only where the plasmon lies under 5 eV.", "At 633 nm, depending on the polarisation, it reflects 56% across c and 61% along c, a contrast of 5 points.", "The absorption of a small sphere of it in water has no strong, clear peak between 0.5 and 5 eV, but rises to 76 μm² per μm³ by 5 eV. The sphere's plasmon needs ε₁ near −3.5 and a small ε₂.", "From 2.23 eV to 2.44 eV, ε₁ is negative for one polarisation and positive for another, and that is the widest of several such stretches. But to count as hyperbolic it has to be larger in size than ε₂ in both, and no such range is 0.05 eV wide. Within that stretch it comes nearest at 2.34 eV, where ε is 0.43 + 19i across c and −2.8 + 22i along c."]}, "run_times": {"this_property": ["r²SCAN single point with independent-particle optics (9 atoms, 396 k-points, 138 bands, k·p interpolation between the k-points): 74 s on 4 vCPUs (AMD EPYC)."]}}